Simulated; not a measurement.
{"formula": "MnGe(SO4)3", "space_group": "R3c", "property": "magnetic ground state among collinear orders", "method": {"name": "r²SCAN+U (U = 1.7 eV on Mn)", "program": "dft", "known_error": "On oxides and halides with a U in our tests, it told rightly whether a magnet has a net moment or is an antiferromagnet in 158 of 184, missed measured ordered moments by 0.3 μB on average, and gave an order to 10 of 11 that really have none. Its competing phases and elements may have used one too. Put on one zero, their energies agreed within 0.13 meV per atom in nine of ten, but about one magnetic run in fifty ended in another state."}, "notes": ["The moments are spins alone, and a site's is that within a sphere whose radius is about 0.4 of its atom's shortest bond.", "In our tests on oxides of divalent Mn or Ni, the gap in r²SCAN with a U was mostly too narrow, by up to 1.8 eV."], "caution": "Some of these results are doubtful; see the notes after them.", "structure": {"cell": {"a": 8.067, "c": 23.255}, "sites": [["Mn", "6a", 0, 0, 0.0098], ["Ge", "6a", 0, 0, 0.2081], ["S", "18b", 0.0663, 0.3634, 0.2811], ["O", "18b", 0.0547, 0.2596, 0.9682], ["O", "18b", 0.0674, 0.2236, 0.5722], ["O", "18b", 0.1068, 0.2137, 0.2575], ["O", "18b", 0.2281, 0.1023, 0.6646]], "relaxed_in": "r²SCAN+U (U = 1.7 eV on Mn)", "starting_structure": "a guess, made by putting other elements into another crystal's structure, and relaxing or resizing it with learned potentials"}, "values": {"magnetic_order": "antiferromagnetic", "kind_of_order_is_decided_in_this_method": true, "net_moment_μB_per_formula_unit": 0.0, "site_moments_μB": {"Mn": [4.27, -4.27]}, "list_of_orders": [{"order": "the ground state's order (spins opposed in all of the Mn–Mn pairs at 6.06 Å)", "energy_meV_per_magnetic_atom": -1.3}, {"order": "spins opposed in 2/3 of the Mn–Mn pairs at 6.06 Å", "energy_meV_per_magnetic_atom": -0.9}, {"order": "spins opposed in half of the Mn–Mn pairs at 6.06 Å", "energy_meV_per_magnetic_atom": -0.6}, {"order": "spins opposed in 1/3 of the Mn–Mn pairs at 6.06 Å", "energy_meV_per_magnetic_atom": -0.4}, {"order": "parallel spins", "energy_meV_per_magnetic_atom": 0}]}, "ground_state": {"method": "r²SCAN+U", "program": "dft", "energy_above_hull_meV_per_atom": 0}, "notes_on_the_results": {"notes": ["By their coarse meshes of k-points, the list's energies can be several meV off.", "Spins are opposed in all of the Mn–Mn pairs at 6.06 Å and in none at 8.07 Å. The spins form alternating (001) layers, 3.9 Å apart. With its spins parallel, the net moment is 5.00 μB per formula unit, which counts the spin outside the spheres too.", "This is the lowest state found from five collinear starts. The list's distances and energies, per Mn, are from rougher runs with fewer k-points, on the structure relaxed from parallel spins. With the full k-points, and relaxed only where that promised a gain, this state lies 1.3 meV per Mn below parallel spins. Relaxing this order promised next to no gain, so its structure is the one to which the parallel start relaxed."]}}